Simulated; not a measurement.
{"formula": "Sr2AgSbO6", "space_group": "P2_1/c", "property": "relaxed structure and formation energy", "method": {"name": "r²SCAN", "program": "dft", "known_error": "On oxides and halides in our tests, it missed measured formation enthalpies by 0.07 eV per atom and volumes by 1% on average. Its competing phases and elements may have used one too. Put on one zero, their energies agreed within 0.13 meV per atom in nine of ten, but about one magnetic run in fifty ended in another state."}, "notes": ["A learned potential took the relaxation's first steps, and DFT finished it. No distortion of lower symmetry was looked for, except any that an order of spins or orbitals brings, so the crystal may be unstable against one.", "The values with spin–orbit coupling rest on a further run, with no atom moved. All the others leave it out.", "The hull is built from a list of measured and predicted phases of these elements, in the same method. Most of those were relaxed by a learned potential and then loosely by DFT, which in a few left the potential's cell as it was.", "In our tests the cohesive energies of 22 transition metals missed by 0.4 eV per atom on average, and a compound carries its elements' errors in proportion.", "A label such as O1 counts that element's sites, in the structure's order.", "Our list of phases has no other structure of this formula, so none was compared.", "In our tests on oxides and fluorides of Cu or Ag that is beyond divalent, the gap in r²SCAN was typically 45 to 65% narrower than HSE06's, which may itself be too wide."], "structure": {"cell": {"a": 5.26, "b": 5.475, "c": 10.874, "beta": 115.37}, "sites": [["Ag", "2a", 0, 0, 0], ["Sr", "4e", 0.2836, 0.0154, 0.7586], ["Sb", "2d", 0.5, 0, 0.5], ["O", "4e", 0.2238, 0.0053, 0.3114], ["O", "4e", 0.2971, 0.7414, 0.0672], ["O", "4e", 0.3227, 0.2351, 0.067]], "relaxed_in": "r²SCAN", "before_relaxation": {"source": "a calculated one from the Alexandria database", "space_group": "P2_1/c", "cell": {"a": 5.308, "b": 5.542, "c": 11.139, "beta": 115.11}, "sites": [["Ag", "2a", 0, 0, 0], ["Sr", "4e", 0.2839, 0.0176, 0.7573], ["Sb", "2d", 0.5, 0, 0.5], ["O", "4e", 0.2203, 0.0083, 0.3147], ["O", "4e", 0.3017, 0.7408, 0.0707], ["O", "4e", 0.3289, 0.2356, 0.0715]]}}, "values": {"formation_energy_eV_per_atom": -1.936, "energy_above_hull_meV_per_atom": 46, "cohesive_energy_eV_per_atom": 4.54, "band_gap_eV": 1.45, "gap_is_direct": false, "least_direct_gap_eV": 1.64, "density_g_per_cm3": 5.88, "volume_Å3_per_atom": 14.15, "magnetic_order": "none", "formation_energy_with_spin_orbit_eV_per_atom": -1.934, "band_gap_with_spin_orbit_eV": 1.45, "least_direct_gap_with_spin_orbit_eV": 1.64, "dimensions_of_bonding": 3, "is_polar": false, "nearest_neighbours_Å": {"Sb–O": 1.94, "Ag–O": 2.0, "Sr–O": 2.44}, "neighbours": {"Ag": "4 O at 2.00 Å [AgO₄ square, angles 85 to 95°]", "Sr": "8 O at 2.44 to 3.00 Å [1 more O at 3.49 Å]", "Sb": "6 O (2 at 1.94 and 4 at 2.02 Å) [SbO₆ octahedron, angles 83 to 97°]", "O1": "1 Sb at 1.94 Å and 4 Sr at 2.44 to 3.00 Å", "O2": "1 Ag at 2.00 Å, 1 Sb at 2.02 Å (Ag–O–Sb 141°) and 2 Sr at 2.54 and 2.58 Å", "O3": "1 Ag at 2.00 Å, 1 Sb at 2.02 Å (Ag–O–Sb 141°) and 2 Sr at 2.53 and 2.57 Å"}, "shortest_distances_of_other_pairs_Å": {"Sr–Sb": 3.46, "Ag–Sr": 3.53, "Sr–Sr": 3.62, "Ag–Sb": 3.8}, "lowest_mixture_of_other_formulas": [{"formula": "Sr2Sb2O7", "space_group": "Imma", "share_of_atoms": 0.412, "formation_energy_eV_per_atom": -2.335, "structure_is_from": "the Materials Project"}, {"formula": "SrAg2O4", "space_group": "I4_1/a", "share_of_atoms": 0.35, "formation_energy_eV_per_atom": -1.11, "structure_is_by_analogy": true}, {"formula": "Sr6Sb2O11", "space_group": "P1", "share_of_atoms": 0.237, "formation_energy_eV_per_atom": -2.655, "structure_is_by_analogy": true}], "energy_above_that_mixture_meV_per_atom": 46}, "notes_on_the_results": {"notes": ["Through its 4 O, Ag shares edges with 2 Sr, and corners with 4 Sr and 4 Sb. Through its 8 O, Sr shares faces with 2 Sr and 1 Sb, edges with 1 Ag, 2 Sr and 2 Sb, and corners with 2 Ag, 4 Sr and 1 Sb. Through its 6 O, Sb shares faces with 2 Sr, edges with 4 Sr, and corners with 4 Ag and 2 Sr.", "The formation energy is relative to fcc Ag, fcc Sr (ferromagnetic in r²SCAN, unlike the real metal; the moments lower that metal by about 8 meV per Sr atom), rhombohedral Sb and O₂ molecules.", "No moments survive from a start with parallel spins.", "The band gap is indirect, from Γ to the zone-boundary point k = (0, 0.5, 0). The least direct gap lies at the zone-boundary point k = (0.5, 0.5, −0.5). Here k is in the reciprocal axes of the conventional cell."]}, "run_times": {"relaxation_and_ground_state": ["The learned potential PET-MAD, first guess at the structure, which DFT may not use (20 atoms): 12 s on 4 vCPUs (Intel Xeon).", "r²SCAN single point, 2 runs (20 atoms): 13 s (24 k-points) and 21 s (36 k-points, spin-polarised) on 4 vCPUs (AMD EPYC).", "r²SCAN relaxation, 2 runs (20 atoms): 16 s (36 k-points, 9 steps) and 20 s (144 k-points, 2 steps) on 16 vCPUs (AMD EPYC).", "r²SCAN single point with band energies, 3 runs (20 atoms, 36 k-points): from 7 s (bands at 30 k-points) to 14 s (bands at 93 k-points) on 16 vCPUs (AMD EPYC), summing to 30 s.", "r²SCAN single point with band energies, 3 runs (20 atoms, 36 k-points): from 15 s (bands at 10 k-points) to 21 s (bands at 20 k-points) on 4 vCPUs (AMD EPYC), summing to 54 s.", "r²SCAN+SOC single point with band energies (20 atoms, 24 k-points, bands at 14 k-points): 18 s on 16 vCPUs (AMD EPYC).", "Together these used 29 vCPU-minutes."]}}